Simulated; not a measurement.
{"material": "amorphous Hf₀.₆Sc₀.₄O₁.₈ on InP", "family": "amorphous insulators on silicon, germanium and other cubic channels", "design": {"channel": "InP", "host": "Hf", "guest": "Sc", "share": 0.4, "nitrogen": 0}, "what": "one cell of amorphous Hf₀.₆Sc₀.₄O₁.₈", "formula": "Hf21Sc14O63", "method": "Quenched from the melt with the learned potential PET-MAD, which also gave the vibrations, and relaxed with its cell in r²SCAN (our DFT code). The gap with vibrations is from one snapshot, so its difference from the gap at rest is noisy. A gap is at Γ. It passes over one filled level for every 20 anions, and up to as many empty ones that are spread over fewer than ten atoms. The optical permittivity is from r²SCAN in VASP.", "check_against_measurements": {"summary": "This method failed its check, against internal photoemission from one group on 12 channels and photoemission from seven groups on silicon. Between channels, a change in the insulator's conduction edge over the channel's valence edge was 0.68 eV off (root mean square), where 0.5 was allowed and predicting no change gives 0.70. A change of insulator was 0.69 eV off for electrons, against 0.64, and 0.87 for holes, against 0.92. Without silica, both were about twice as far off as predicting no change. Against internal photoemission, the conduction edges of insulators other than silica lay 0.5 eV too low on silicon, on average, and 0.5 eV too high on germanium. Barriers for holes were 0.7 eV too high on average, and Al₂O₃'s and HfO₂'s on silicon 0.9 to 2.3 eV too high. Nine of the alloy channels weren't compared, SiGe among them. The channel's gap, which the barrier for electrons subtracts, is unchecked, as are the density, the permittivity and the bonds.", "properties": {}}, "caveats": ["By our own rule, a cell is partly crystallised if its cations' strongest Bragg peak is over half a perfect crystal's. Glassy ones have 0.15 to 0.4 of it, and some lie between.", "The hybrid's gaps of these glasses can miss those of real films by about 2 eV either way. Silica's is 9.9 eV against a measured 8.9 (Afanas'ev and Stesmans, 2000)."], "quench_ps": 13.8, "partly_crystallised": false, "density_g_cm3": 6.72, "optical_permittivity_zz": 3.968, "gap_ev": {"r2scan": 4.154, "hse06": 5.29, "dielectric_dependent_pbe0": 6.071, "dielectric_dependent_pbe0_with_vibrations": 5.934}, "cations": {"Hf": {"anions_around": 6.0, "median_bond_angstrom": 2.08}, "Sc": {"anions_around": 5.857, "median_bond_angstrom": 2.107}}, "largest_force_left_ev_angstrom": 0.051, "structure_from_learned_potential": {"lattice_angstrom": [[11.066, 0.0, 0.0], [0.0, 11.066, 0.0], [0.0, 0.0, 11.066]], "sites_fractional": [["O", 0.1188, 0.6738, 0.8584], ["O", 0.0705, 0.9866, 0.1125], ["O", 0.2339, 0.7872, 0.0363], ["O", 0.4917, 0.9497, 0.6868], ["Hf", 0.3851, 0.3743, 0.3475], ["Sc", 0.5991, 0.3314, 0.7978], ["O", 0.796, 0.8309, 0.1787], ["Hf", 0.411, 0.0407, 0.3083], ["Hf", 0.7917, 0.4119, 0.2035], ["O", 0.4128, 0.9542, 0.932], ["O", 0.97, 0.2089, 0.8405], ["Hf", 0.9566, 0.3943, 0.7487], ["O", 0.0261, 0.1776, 0.3744], ["O", 0.9634, 0.4992, 0.299], ["O", 0.9627, 0.9488, 0.8859], ["Hf", 0.088, 0.0727, 0.7678], ["O", 0.1895, 0.1931, 0.6688], ["O", 0.7149, 0.6895, 0.768], ["Hf", 0.2731, 0.6468, 0.149], ["Sc", 0.7608, 0.6959, 0.5868], ["O", 0.209, 0.679, 0.3043], ["O", 0.4452, 0.7207, 0.8455], ["Sc", 0.7394, 0.5882, 0.9303], ["O", 0.369, 0.4878, 0.1916], ["Sc", 0.8135, 0.1559, 0.6998], ["Hf", 0.7348, 0.0011, 0.2131], ["Sc", 0.578, 0.0443, 0.8494], ["O", 0.1563, 0.1151, 0.9384], ["Hf", 0.0843, 0.3865, 0.2032], ["O", 0.979, 0.5609, 0.6762], ["O", 0.5828, 0.706, 0.5598], ["O", 0.7556, 0.1559, 0.5298], ["O", 0.2931, 0.0052, 0.1777], ["Hf", 0.8655, 0.674, 0.2543], ["Hf", 0.9362, 0.8775, 0.0554], ["Sc", 0.9303, 0.9228, 0.4943], ["Sc", 0.5433, 0.5726, 0.1951], ["O", 0.1452, 0.4225, 0.7742], ["Hf", 0.3619, 0.8595, 0.7689], ["O", 0.852, 0.0467, 0.083], ["O", 0.789, 0.3309, 0.7367], ["Sc", 0.4873, 0.855, 0.5247], ["Sc", 0.5181, 0.786, 0.0017], ["Hf", 0.2423, 0.9623, 0.0093], ["Hf", 0.7999, 0.8571, 0.8154], ["O", 0.3667, 0.8736, 0.3851], ["O", 0.4379, 0.7195, 0.1582], ["O", 0.4217, 0.2972, 0.8175], ["O", 0.7522, 0.0282, 0.7984], ["O", 0.6216, 0.398, 0.1411], ["O", 0.4976, 0.5162, 0.3778], ["O", 0.0946, 0.9155, 0.4097], ["O", 0.193, 0.3703, 0.3447], ["O", 0.557, 0.0308, 0.1808], ["O", 0.1376, 0.5142, 0.0867], ["Sc", 0.1349, 0.0628, 0.2748], ["Hf", 0.1618, 0.5977, 0.708], ["O", 0.9119, 0.4886, 0.8957], ["O", 0.9729, 0.0568, 0.6258], ["Sc", 0.5265, 0.5938, 0.728], ["O", 0.338, 0.5367, 0.7026], ["O", 0.5981, 0.1925, 0.9594], ["O", 0.7781, 0.359, 0.3767], ["O", 0.0166, 0.3579, 0.5569], ["O", 0.424, 0.2283, 0.2351], ["O", 0.2663, 0.1211, 0.3952], ["O", 0.2024, 0.9331, 0.8037], ["O", 0.0074, 0.7278, 0.1388], ["O", 0.794, 0.531, 0.5339], ["O", 0.6002, 0.4981, 0.8644], ["O", 0.7296, 0.191, 0.2253], ["O", 0.8915, 0.7306, 0.4263], ["O", 0.5401, 0.2935, 0.4335], ["O", 0.653, 0.8849, 0.9309], ["O", 0.8495, 0.5549, 0.1001], ["O", 0.1286, 0.6491, 0.5334], ["Hf", 0.3044, 0.3542, 0.7099], ["Hf", 0.2138, 0.7852, 0.4432], ["O", 0.8342, 0.0038, 0.3606], ["O", 0.3201, 0.7894, 0.6043], ["O", 0.3153, 0.3391, 0.5264], ["O", 0.7135, 0.5731, 0.2902], ["Hf", 0.1523, 0.2482, 0.4921], ["O", 0.6038, 0.1695, 0.7111], ["Hf", 0.9992, 0.1579, 0.027], ["Hf", 0.0112, 0.6094, 0.9867], ["Sc", 0.9727, 0.5331, 0.493], ["Hf", 0.5739, 0.2218, 0.1309], ["O", 0.8393, 0.8518, 0.6356], ["O", 0.8768, 0.7387, 0.9409], ["O", 0.1234, 0.2143, 0.1526], ["O", 0.5705, 0.4387, 0.6355], ["Hf", 0.6405, 0.4509, 0.4691], ["O", 0.9267, 0.3134, 0.12], ["O", 0.6281, 0.6542, 0.0511], ["Sc", 0.5794, 0.1541, 0.5387], ["Sc", 0.8456, 0.1933, 0.3862], ["O", 0.5469, 0.0094, 0.4353]]}, "structure_after_r2scan": {"lattice_angstrom": [[10.751, -0.148, 0.432], [-0.148, 11.07, 0.46], [0.432, 0.46, 11.22]], "sites_fractional": [["O", 0.1221, 0.6839, 0.8413], ["O", 0.0633, 0.9852, 0.1137], ["O", 0.2638, 0.7916, 0.0232], ["O", 0.4753, 0.956, 0.6369], ["Hf", 0.3751, 0.3573, 0.3527], ["Sc", 0.5904, 0.3289, 0.797], ["O", 0.7832, 0.8252, 0.1936], ["Hf", 0.4087, 0.0387, 0.3022], ["Hf", 0.7868, 0.4145, 0.2093], ["O", 0.4246, 0.9652, 0.9141], ["O", 0.9771, 0.2229, 0.8628], ["Hf", 0.9566, 0.4025, 0.7615], ["O", 0.0168, 0.1594, 0.3964], ["O", 0.9642, 0.4925, 0.2976], ["O", 0.9588, 0.9574, 0.8827], ["Hf", 0.0923, 0.088, 0.7889], ["O", 0.2102, 0.1975, 0.6814], ["O", 0.7237, 0.6935, 0.7711], ["Hf", 0.267, 0.655, 0.1532], ["Sc", 0.7936, 0.6817, 0.5939], ["O", 0.1862, 0.7111, 0.2921], ["O", 0.4538, 0.7366, 0.8313], ["Sc", 0.7369, 0.5822, 0.9291], ["O", 0.3541, 0.4904, 0.2028], ["Sc", 0.8183, 0.1761, 0.6777], ["Hf", 0.7176, 0.9915, 0.2323], ["Sc", 0.5968, 0.052, 0.8621], ["O", 0.1654, 0.1256, 0.9473], ["Hf", 0.0921, 0.3871, 0.2059], ["O", 0.9636, 0.5693, 0.6675], ["O", 0.6004, 0.7064, 0.5659], ["O", 0.7679, 0.1185, 0.5239], ["O", 0.2909, 0.0041, 0.1811], ["Hf", 0.8709, 0.6678, 0.2594], ["Hf", 0.9209, 0.8831, 0.0538], ["Sc", 0.9321, 0.981, 0.5061], ["Sc", 0.5369, 0.5722, 0.1985], ["O", 0.1493, 0.4286, 0.7544], ["Hf", 0.3527, 0.8647, 0.7584], ["O", 0.8419, 0.0499, 0.0869], ["O", 0.7869, 0.3326, 0.7445], ["Sc", 0.4988, 0.8416, 0.5063], ["Sc", 0.509, 0.7878, 0.9938], ["Hf", 0.2523, 0.9724, 0.0105], ["Hf", 0.8111, 0.8576, 0.8068], ["O", 0.3656, 0.8662, 0.3909], ["O", 0.4389, 0.7236, 0.1685], ["O", 0.4073, 0.292, 0.8283], ["O", 0.7626, 0.0268, 0.7682], ["O", 0.6244, 0.4025, 0.1358], ["O", 0.4878, 0.4986, 0.3795], ["O", 0.0874, 0.9203, 0.4203], ["O", 0.1773, 0.3547, 0.352], ["O", 0.5504, 0.0344, 0.1617], ["O", 0.1407, 0.5262, 0.0836], ["Sc", 0.1298, 0.0626, 0.2809], ["Hf", 0.1727, 0.6093, 0.6936], ["O", 0.9146, 0.4933, 0.9043], ["O", 0.0002, 0.093, 0.6308], ["Sc", 0.5315, 0.6018, 0.7306], ["O", 0.3479, 0.5532, 0.7075], ["O", 0.614, 0.2014, 0.9497], ["O", 0.7661, 0.347, 0.3835], ["O", 0.0017, 0.3448, 0.5752], ["O", 0.4299, 0.2272, 0.2346], ["O", 0.2663, 0.1185, 0.398], ["O", 0.2065, 0.9485, 0.8215], ["O", 0.0087, 0.7358, 0.1258], ["O", 0.7787, 0.5144, 0.5405], ["O", 0.6031, 0.4927, 0.8569], ["O", 0.7178, 0.1876, 0.2278], ["O", 0.9085, 0.6944, 0.4243], ["O", 0.5283, 0.2687, 0.4541], ["O", 0.6636, 0.8881, 0.9339], ["O", 0.8507, 0.5604, 0.1048], ["O", 0.1454, 0.6165, 0.5157], ["Hf", 0.3254, 0.3666, 0.6998], ["Hf", 0.1984, 0.7832, 0.4421], ["O", 0.8459, 0.002, 0.3464], ["O", 0.2819, 0.7816, 0.6202], ["O", 0.2984, 0.3464, 0.523], ["O", 0.7073, 0.5653, 0.2968], ["Hf", 0.1375, 0.2334, 0.5158], ["O", 0.6039, 0.1713, 0.7043], ["Hf", 0.0011, 0.1643, 0.0418], ["Hf", 0.0131, 0.6194, 0.9828], ["Sc", 0.9747, 0.5186, 0.4887], ["Hf", 0.5813, 0.2245, 0.1211], ["O", 0.8711, 0.8494, 0.6283], ["O", 0.8752, 0.7427, 0.9414], ["O", 0.1274, 0.2149, 0.1601], ["O", 0.5335, 0.4287, 0.6399], ["Hf", 0.6283, 0.439, 0.4746], ["O", 0.9283, 0.3105, 0.1443], ["O", 0.6124, 0.6479, 0.0379], ["Sc", 0.5756, 0.118, 0.5465], ["Sc", 0.8391, 0.1873, 0.3646], ["O", 0.5749, 0.9907, 0.3967]]}, "run_times": ["r²SCAN and HSE06 on the channel's crystal in our DFT code (8 atoms): 28 s on 16 vCPUs (AMD EPYC).", "melt, quench and vibrations of the glass with PET-MAD, 6 runs (98 atoms): 1,134 to 1,281 s each on 4 vCPUs (Intel Xeon).", "r²SCAN relaxation of the glass in our DFT code, 6 runs (98 atoms): 154 to 332 s each on 16 vCPUs (AMD EPYC, Intel Xeon).", "levels of the glass in our DFT code, once with HSE06 and twice with dielectric-dependent PBE0, 6 runs (98 atoms): 350 to 711 s each on 16 vCPUs (AMD EPYC, Intel Xeon).", "melt and quench of the insulator on the channel with PET-MAD, 10 runs (240 atoms): 952 to 1,344 s each on 16 vCPUs (AMD EPYC, Intel Xeon).", "r²SCAN relaxation of the stack in our DFT code, 10 runs (240 atoms): 275 to 508 s each on 16 vCPUs (AMD EPYC, Intel Xeon)."]}